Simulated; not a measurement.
{"formula": "ZnO", "space_group": "P6_3mc", "property": "surface energy and band edges", "of": {"face": "(2 1 -3 0)", "termination": "ZnO, with Zn2O2 at 0.35 Å beneath it as cut"}, "method": {"name": "r²SCAN on a slab, with HSE06 for the band edges that are marked so", "program": "dft", "known_error": "In our tests on ten faces, ionisation energies were on average 0.4 eV off in HSE06 and 0.8 in r²SCAN, and up to 1.1 and 1.7 too low (MgO), and seven faces' affinities 0.3 and 0.4 eV off on average, and up to 0.9 and 1.2; the surface energy is untested."}, "notes": ["The band edges are the crystal's own, and leave out the face's states in the gap.", "The cut breaks 13.4 Zn–O (1.97 Å) bonds per nm², for the two new faces together.", "The slab is bare and stoichiometric. A learned potential (PET-OMat) chose its cut and starting positions, from which r²SCAN relaxed it, with its middle held. A reconstruction may have been missed.", "The remaining notes are on the crystal's structure and ground state.", "A crystal with this formula and space group has been made, but this one began from another, predicted structure, and needn't have the same arrangement of atoms.", "The gap of an oxide of Zn, Cd, In or tetravalent Sn in r²SCAN is often half the real one."], "structure": {"cell": {"a": 3.226, "c": 10.473}, "sites": [["Zn", "2a", 0, 0, 0], ["Zn", "2b", "1/3", "2/3", 0.2502], ["O", "2a", 0, 0, 0.1887], ["O", "2b", "1/3", "2/3", 0.4385]], "relaxed_in": "r²SCAN", "starting_structure": "a calculated one from the Open Quantum Materials Database", "slab": {"atoms": 120, "thickness_A": 15.8, "surface_cell": {"a": 8.54, "b": 10.47, "gamma": 90.0}}}, "values": {"surface_energy_J_per_m2": 1.2, "ionisation_energy_eV": 6.13, "electron_affinity_eV": 4.95, "ionisation_energy_hse06_eV": 6.95, "electron_affinity_hse06_eV": 4.49, "gap_at_face_eV": 1.04, "filled_surface_states_above_valence_top_eV": 0.14, "tensile_surface_stress_averaged_over_directions_N_per_m": -0.6, "outer_atoms_move_out_from_slab_middle_A": {"Zn": -0.3, "O": 0.02}}, "measured": ["Measured on ZnO (wurtzite, P63mc): electron affinity 4.35 eV.", "Measured on ZnO (phase not stated): electron affinity 4.1 eV (from conduction band level).", "Measured on ZnO (zincite, P63mc): ionisation energy 7.8 eV (film, nanostructure, nanocrystalline coating, surface not cleaned in vacuum, XPS valence band edge)."], "ground_state": {"method": "r²SCAN", "program": "dft", "energy_above_hull_meV_per_atom": 0, "magnetic_order": "none"}, "run_times": {"this_property": ["The learned potential PET-OMat, first guess at the structure, which DFT may not use (8 atoms): 12 s on 4 vCPUs (Intel Xeon).", "The learned potential PET-OMat, screening and relaxations of candidate slabs, 4 runs (at most 128 atoms): from 67 s (1 face) to 8.7 min (14 faces) on 16 vCPUs, summing to 13 min.", "r²SCAN relaxation in a fixed cell, 6 runs (cell with vacuum): from 19 s (32 atoms, 10 k-points, 5 steps) to 59 s (120 atoms, 4 k-points, 4 steps) on 16 vCPUs (AMD EPYC), summing to 3.6 min.", "r²SCAN single point, 10 runs: from 11 s (8 atoms, 126 k-points) to 2.1 min (8 atoms, 2,125 k-points) on 4 vCPUs (AMD EPYC), summing to 6.7 min.", "r²SCAN single point, 10 runs: from 28 s (48 atoms, 14 k-points, cell with vacuum) to 5.3 min (96 atoms, 45 k-points, cell with vacuum) on 16 vCPUs (AMD EPYC), summing to 14 min.", "r²SCAN single point with band energies, 3 runs (cell with vacuum): from 59 s (48 atoms, 27 k-points, bands at 23 k-points) to 2.4 min (120 atoms, 6 k-points, bands at 14 k-points) on 16 vCPUs (AMD EPYC), summing to 5.1 min.", "r²SCAN single point with band energies, 2 runs (8 atoms, bands at 1 k-point): 6 s (98 k-points) and 7 s (243 k-points) on 4 vCPUs (AMD EPYC).", "HSE06 single point (8 atoms, 243 k-points): 17 s on 16 vCPUs (AMD EPYC).", "HSE06 single point, 2 runs (cell with vacuum): 5.1 min (32 atoms, 10 k-points) and 11 min (56 atoms, 6 k-points) on 16 vCPUs (AMD EPYC).", "HSE06 single point (80 atoms, 4 k-points, cell with vacuum): 46 min on 32 vCPUs (AMD EPYC).", "Together these used 39 vCPU-hours.", "These runs were for 5 cuts of its faces together."]}}